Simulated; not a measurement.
{"formula": "BaAs2", "space_group": "Pc", "property": "doping limits", "method": {"name": "r²SCAN+rVV10 supercells of the charged native defects, at one k-point, corrected for their size, and set against HSE06's band edges", "program": "VASP 6.6.1, with our DFT code for the band edges and the permittivity, and pydefect 0.10.1 for the correction", "known_error": "Where two crystals' limits differed by 0.75 eV or more, the one with the lower value had reached the higher measured carrier density in 26 of 26 p-type pairs, mostly against three oxides, and 36 of 47 n-type ones, and in wide gaps the limits can be too hopeful by 0.7 eV or more."}, "notes": ["A limit is the Fermi level at which the first of these native defects costs nothing, and says nothing of whether a dopant dissolves or is shallow."], "caution": "The crystal's structure or ground state is in some doubt; see the notes after the results.", "values": {"host_band_gap_eV": 0.82, "p_type_limit_above_valence_band_eV": -0.1, "n_type_limit_below_conduction_band_eV": -0.19, "growth_for_these_limits": "the best for each doping"}, "structure": {"cell": {"a": 6.58, "b": 12.606, "c": 8.099, "beta": 127.96}, "sites": [["Ba", "2a", 0, 0.0771, 0], ["Ba", "2a", 0.2791, 0.2741, 0.5697], ["Ba", "2a", 0.5516, 0.4163, 0.2027], ["As", "2a", 0.1051, 0.4885, 0.2394], ["As", "2a", 0.4305, 0.0777, 0.9055], ["As", "2a", 0.5727, 0.1083, 0.4622], ["As", "2a", 0.7189, 0.155, 0.2526], ["As", "2a", 0.8529, 0.3439, 1.0026], ["As", "2a", 0.898, 0.3467, 0.7138]], "relaxed_in": "r²SCAN+rVV10", "starting_structure": "a measured one from the Crystallography Open Database"}, "ground_state": {"method": "r²SCAN+rVV10", "program": "our DFT code", "energy_above_hull_meV_per_atom": 0, "magnetic_order": "none"}, "notes_on_the_results": {"notes": ["The limits are from vacancies of Ba and As; interstitial Ba and As; the antisites Ba on As and As on Ba. Of the sites of As, only three were calculated. Net charges are in brackets, with any spin. The elements' usual charges are no guide here, so each is taken with its electrons paired at growing charges of both signs, up to one that is too great for it, and beyond 4 only as far as its ions' full charges lead. One that involves only Ba keeps its usual charge, though. Unpaired electrons are tried where one of those states has a level for them. A listed state needn't be the defect's stable one anywhere in the gap, and at a high charge may include carriers that the host traps beside it. A defect that rebuilds its bonds in a way that wasn't calculated may cost less, which would make a limit too hopeful. The supercell has 54 atoms, and its images lie 10.4 Å apart. There, at one mean-value k-point, away from Γ, VASP relaxed 110 defect structures with PBEsol, and then, with r²SCAN+rVV10, each defect's best at each charge that it held. A relaxation stops, often at its first step in the second functional, once it is predicted to gain under 4 meV more in the first or 8 meV in the second, and that gain is counted. One that runs out of steps may have up to 50 meV left. The size correction (after Kumagai and Oba) uses a static permittivity of 16 to 22 by axis.", "Aligned by the mean electrostatic potential, HSE06's valence-band top lies 0.19 eV below r²SCAN+rVV10's, and its conduction-band bottom 0.13 eV above r²SCAN+rVV10's, whose gap is 0.50 eV with the supercell's settings. The chemical potentials are bounded by the crystal's competing phases, calculated in our DFT code with r²SCAN+rVV10 at 0 K. Any lower form of its own formula is ignored.", "p-type limit: −0.10 eV, counted from the valence-band top into the gap, and so inside the band. Only with the Fermi level there would the As vacancy (+) cost nothing. By HSE06's edges that is too near the edge to tell whether p-type doping is hindered. This is in the growth that favours p-type doping most, with chemical potentials, counted from the elements at 0 K, of −2.57 eV for Ba and −0.20 eV for As, in equilibrium with solid BaAs₃ from the Materials Project.", "In that growth, with the Fermi level at the valence-band top, the formation energies, in the order in which the donors would pin it, are 0.10 eV for the As vacancy (+), 2.23 eV for As on Ba (3+), 1.62 eV for As on Ba (2+, spin 1/2), 2.52 eV for interstitial As (3+), 1.04 eV for interstitial As (+), 2.13 eV for interstitial As (2+, spin 1/2), 1.36 eV for As on Ba (+), 2.84 eV for interstitial Ba (2+) and 1.90 eV for Ba on As (+). Where a defect costs more at a greater charge, by these energies it never takes that charge with the Fermi level in the gap. For a lower form of interstitial Ba (2+) and Ba on As (3+) there is only a rough estimate from PBEsol, by which each would pin the Fermi level later. Around the As vacancy (+), one As atom nearby moves 2.0 Å, into the empty site (so that the vacancy is then on that atom's site), and then has 2 As at 2.48 Å, while one other As atom moves 1.3 Å towards the site.", "n-type limit: −0.19 eV, counted from the conduction-band bottom into the gap, and so inside the band. Only with the Fermi level there would the Ba vacancy (2−) and As on Ba (3−) cost nothing. By HSE06's edges that is too near the edge to tell whether n-type doping is hindered. This is in the growth that favours n-type doping most, with chemical potentials, counted from the elements at 0 K, of −2.53 eV for Ba and −0.22 eV for As, in equilibrium with solid Ba₃As₄ (structure by analogy). The limit depends on how stable solid Ba₃As₄ really is, for which only a predicted structure was used.", "In that growth, with the Fermi level at the conduction-band bottom, the formation energies, in the order in which the acceptors would pin it, are 0.38 eV for the Ba vacancy (2−), 0.58 eV for As on Ba (3−), 0.29 eV for the As vacancy (−), 0.70 eV for As on Ba (2−, spin 1/2), 2.03 eV for As on Ba (5−), 1.68 eV for the As vacancy (3−), 0.93 eV for As on Ba (−), 1.10 eV for interstitial As (−) and 4.19 eV for Ba on As (−). Where a defect costs more at a greater charge, by these energies it never takes that charge with the Fermi level in the gap. Around the Ba vacancy (2−), its 11 nearest As (at first 3.25 to 3.93 Å away) move by up to 0.2 Å outwards and 0.1 Å inwards.", "The As vacancy (3+), the As vacancy (2+), Ba on As (5+) and Ba on As (4+) are left out, since each doesn't hold that charge here, and takes electrons from the valence band or from distant atoms. The As vacancy (2−), interstitial As (3−), interstitial As (2−), Ba on As (3−) and Ba on As (2−) are left out, since each doesn't hold that charge here, and gives electrons to the conduction band or to distant atoms. Whether a defect holds a charge was tested only in PBEsol or r²SCAN, so a state that is left out might be held with the Fermi level between r²SCAN's band edge and HSE06's. Both limits lie beyond r²SCAN's own band edges, so such a state could pin the Fermi level sooner. A hole or an electron in a wide orbital that is made of a band's own states is taken to move with that band's edge from r²SCAN to HSE06. The formation energies above include that change, which is 0.39 eV for interstitial As (3+), 0.19 eV for interstitial As (2+, spin 1/2), 0.39 eV for As on Ba (3+), 0.27 eV for the As vacancy (3−) and 0.27 eV for Ba on As (−).", "The remaining notes are on the crystal's structure and ground state.", "At its size, the gap in r²SCAN+rVV10 is typically 20 to 40% too narrow, by our tests, and can be under half the real one."]}, "run_times": {"this_property": ["Our DFT code, r²SCAN single point (18 atoms, 18 k-points): 29 s on 4 vCPUs (AMD EPYC).", "Our DFT code, r²SCAN single point (18 atoms, 80 k-points): 26 s on 16 vCPUs (AMD EPYC).", "Our DFT code, r²SCAN single point with band energies, 2 runs (18 atoms, 48 k-points): 47 s (bands at 21 k-points) and 56 s (bands at 108 k-points) on 16 vCPUs (AMD EPYC).", "Our DFT code, r²SCAN single point with band energies (18 atoms, 40 k-points, bands at 4 k-points): 43 s on 4 vCPUs (AMD EPYC).", "Our DFT code, HSE06 single point with band energies (18 atoms, 32 k-points, bands at 5 k-points): 5.3 min on 32 vCPUs (AMD EPYC).", "Our DFT code, r²SCAN DFPT Γ-point phonons, permittivity and Born charges with their ground state (18 atoms, 80 k-points, 196-point k-mesh for the density and further k-points of its own for the field's response): 11 min on 16 vCPUs (AMD EPYC).", "pydefect, finite-size charge corrections, 129 runs: 2 to 4 s each on 4 vCPUs, summing to 4.8 min.", "Its runs, timed or not, include those on the perfect crystal, and any on an element, but not those behind its hull of competing phases."]}}